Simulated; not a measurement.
{"formula": "Ag2MgSnSe4", "space_group": "I-4", "property": "shifts of the vibrations at Γ with pressure", "method": {"name": "harmonic modes at Γ, from force constants by displacements in r²SCAN+rVV10, in cells with 2% less and more volume, with the shape and atoms relaxed", "program": "The DFT code, with our own scripts for the modes and their slopes", "known_error": "In our tests on 14 insulators without moments, half of 62 measured slopes, all under 10 cm⁻¹ per GPa, were met within 0.4, and nine in ten within 1.1."}, "notes": ["A Grüneisen parameter is −d ln ν/d ln V, and a slope is that times the frequency over the bulk modulus, both at zero pressure and 0 K.", "Under 50 cm⁻¹ neither a Grüneisen parameter nor a slope counts as a value, since a small error in the forces can change them much.", "In our tests, two codes' Grüneisen parameters differed by up to 0.15 for lines above 170 cm⁻¹, and mostly by up to 0.4 for those from 90 to 150, and none under 90 was compared. For a line near 90 cm⁻¹ that pressure softens fast, they were −5.9 and −4.4.", "Polar modes are taken at their transverse frequencies.", "The values leave out spin–orbit coupling.", "The remaining notes are on the crystal's structure and ground state.", "r²SCAN+rVV10 puts Cu's and Ag's filled d levels too high, so such a compound's gap is typically 0.6 to 1.1 eV too narrow, and can close."], "caution": "Some of these results are doubtful; see the notes after them.", "structure": {"cell": {"a": 6.075, "c": 11.688}, "sites": [["Ag", "2a", 0, 0, 0], ["Ag", "2c", 0, 0.5, 0.25], ["Mg", "2b", 0, 0, 0.5], ["Sn", "2d", 0, 0.5, 0.75], ["Se", "8g", 0.2378, 0.2527, 0.6245]], "relaxed_in": "r²SCAN+rVV10", "starting_structure": "a calculated one from the Alexandria database"}, "values": {"highest_mode_slope_cm-1_per_GPa": 10.0, "highest_mode_gruneisen_parameter": 1.82, "least_gruneisen_parameter_of_modes_from_50_cm-1": -0.6, "modes": [{"frequency_cm-1": 18, "symmetry": "E", "allowed_in": "Raman and infrared", "gruneisen_parameter": null, "slope_cm-1_per_GPa": null, "kinetic_energy_and_motion": "Ag 64%, Se 32%"}, {"frequency_cm-1": 49, "symmetry": "B", "allowed_in": "Raman and infrared", "gruneisen_parameter": null, "slope_cm-1_per_GPa": null, "kinetic_energy_and_motion": "Ag 46%, Se 27%, Sn 23%"}, {"frequency_cm-1": 52, "symmetry": "B", "allowed_in": "Raman and infrared", "gruneisen_parameter": -0.5, "slope_cm-1_per_GPa": -0.5, "kinetic_energy_and_motion": "Ag 74%, Se 21%"}, {"frequency_cm-1": 72, "symmetry": "E", "allowed_in": "Raman and infrared", "gruneisen_parameter": -0.6, "slope_cm-1_per_GPa": -0.8, "kinetic_energy_and_motion": "Se 38%, Ag 29%, Sn 26%"}, {"frequency_cm-1": 124, "symmetry": "E", "allowed_in": "Raman and infrared", "gruneisen_parameter": 1.9, "slope_cm-1_per_GPa": 4.5, "kinetic_energy_and_motion": "Ag 45%, Se 40%"}, {"frequency_cm-1": 140, "symmetry": "B", "allowed_in": "Raman and infrared", "gruneisen_parameter": 1.6, "slope_cm-1_per_GPa": 4.2, "kinetic_energy_and_motion": "Se 60%, Ag 25%"}, {"frequency_cm-1": 150, "symmetry": "A", "allowed_in": "Raman", "gruneisen_parameter": 1.7, "slope_cm-1_per_GPa": 4.9, "kinetic_energy_and_motion": "Se 100%"}, {"frequency_cm-1": 154, "symmetry": "B", "allowed_in": "Raman and infrared", "gruneisen_parameter": 1.6, "slope_cm-1_per_GPa": 4.9, "kinetic_energy_and_motion": "Se 69%, Ag 24%"}, {"frequency_cm-1": 155, "symmetry": "E", "allowed_in": "Raman and infrared", "gruneisen_parameter": 2.3, "slope_cm-1_per_GPa": 7.0, "kinetic_energy_and_motion": "Se 69%, Ag 29%"}, {"frequency_cm-1": 157, "symmetry": "A", "allowed_in": "Raman", "gruneisen_parameter": 1.6, "slope_cm-1_per_GPa": 4.7, "kinetic_energy_and_motion": "Se 100%"}, {"frequency_cm-1": 193, "symmetry": "A", "allowed_in": "Raman", "gruneisen_parameter": 1.08, "slope_cm-1_per_GPa": 4.0, "kinetic_energy_and_motion": "Se 100%; stretches Sn–Se"}, {"frequency_cm-1": 227, "symmetry": "E", "allowed_in": "Raman and infrared", "gruneisen_parameter": 1.14, "slope_cm-1_per_GPa": 5.0, "kinetic_energy_and_motion": "Se 56%, Sn 44%; stretches Sn–Se"}, {"frequency_cm-1": 229, "symmetry": "B", "allowed_in": "Raman and infrared", "gruneisen_parameter": 1.13, "slope_cm-1_per_GPa": 5.0, "kinetic_energy_and_motion": "Se 56%, Sn 43%; stretches Sn–Se"}, {"frequency_cm-1": 277, "symmetry": "B", "allowed_in": "Raman and infrared", "gruneisen_parameter": 1.75, "slope_cm-1_per_GPa": 9.4, "kinetic_energy_and_motion": "Mg 79%, Se 21%; stretches Mg–Se"}, {"frequency_cm-1": 284, "symmetry": "E", "allowed_in": "Raman and infrared", "gruneisen_parameter": 1.82, "slope_cm-1_per_GPa": 10.0, "kinetic_energy_and_motion": "Mg 81%, Se 19%; stretches Mg–Se"}], "bulk_modulus_GPa": 52, "percent_change_of_axes_for_1_percent_of_volume": {"a": 0.31, "c": 0.39}}, "ground_state": {"method": "r²SCAN+rVV10", "program": "dft", "energy_above_hull_meV_per_atom": 19, "magnetic_order": "none"}, "notes_on_the_results": {"notes": ["The lowest frequency is too near zero to tell whether the crystal would distort, since for such a vibration a real one under 20 cm⁻¹ can't be told from an imaginary one.", "A separate calculation of its harmonic spectrum, by frozen waves, found no imaginary mode at its own wavevectors."]}, "run_times": {"this_property": ["r²SCAN+rVV10 relaxation in a fixed cell, 7 runs (8 atoms, 200 k-points): from 7 s (1 step) to 17 s (3 steps) on 16 vCPUs (AMD EPYC), summing to 81 s.", "r²SCAN+rVV10 finite-difference Γ-point phonons with their ground state, 4 runs (8 atoms): from 2.4 min (200 k-points) to 7.5 min (800 k-points) on 16 vCPUs (AMD EPYC), summing to 22 min.", "Together these used 6.3 vCPU-hours."]}}